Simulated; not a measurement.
{"formula": "Sb2Te3", "space_group": "R-3m", "property": "the elastic constants, and the bulk, shear and Young's moduli", "method": {"name": "small strains, starting from the crystal as relaxed in vdW-DF3-opt2", "program": "VASP 6.6.1", "run_in": "vdW-DF3-opt2", "as_run": ["VASP strained the relaxed crystal, in vdW-DF3-opt2."], "in_general": "The cell is strained slightly along each independent direction, its atoms are relaxed, and the elastic constants are read from the stresses, in the ground state's own method and magnetic order. The moduli are Hill's means for a dense polycrystal at 0 K. They say how a perfect crystal gives at first, and nothing of when it yields or breaks. Our DFT code, VASP or ABINIT gives the forces and stresses, and our own scripts fit the constants to them. Outside our DFT code they also relax the atoms, and they correct VASP's stress for its cutoff."}, "notes": ["VASP strained the relaxed crystal, in vdW-DF3-opt2."], "caution": "Some of these results are doubtful; see the notes after them.", "values": {"bulk_modulus_in_GPa": 36, "shear_modulus_in_GPa": 23, "Young's_modulus_in_GPa": 57}, "structure": {"cell": {"a": 4.315, "c": 30.261}, "sites": [["Sb", "6c", 0, 0, 0.3988], ["Te", "3a", 0, 0, 0], ["Te", "6c", 0, 0, 0.2111]], "relaxed_in": "vdW-DF3-opt2", "starting_structure": "a measured one from the Crystallography Open Database"}, "notes_on_the_results": {"notes": ["Elastic constants in GPa (atoms relaxed under strains of about 2%, x along a and y in the plane of a and b): C₁₁ = 76.2, C₁₂ = 18.3, C₁₃ = 24.9, C₃₃ = 44.3, C₄₄ = 30.8, C₁₄ = −16.0.", "A polycrystal, by Hill's mean: bulk modulus 36.1 GPa, shear modulus 22.8 GPa, Young's modulus 56.6 GPa, Poisson's ratio 0.24. The crystal is so anisotropic that the mean is only a rough guide, since Reuss's and Voigt's bounds put the shear modulus between 19.0 and 26.7 GPa.", "A strain moves atoms by up to 0.09 Å, so a constant may depend on the strain's size."]}, "run_times": {"this_calculation": ["The learned potential PET-OMat, finite-difference Hessian to precondition DFT's relaxation, 5 runs (5 atoms): 8 to 15 s each on 4 vCPUs, summing to 49 s.", "VASP, vdW-DF3-opt2 relaxation in a fixed cell for the elastic constants, 5 runs (5 atoms, 16×16×16 k-mesh): from 11 min (3 steps) to 3.1 h (4 steps) on 16 vCPUs, summing to 6.1 h.", "VASP, vdW-DF3-opt2 single point for the elastic constants (5 atoms, 16×16×16 k-mesh): 3.4 min on 16 vCPUs (AMD EPYC).", "Together these used 99 vCPU-hours."]}}